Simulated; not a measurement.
{"reaction": "[Co(NH₃)₅(H₂O)]³⁺ + NH₃ ⇌ [Co(NH₃)₆]³⁺ + H₂O", "what": "Binding of NH₃, to give Co(III) with 6 × ammonia, at a net charge of +3", "ligand": {"name": "ammonia", "as_a_neutral_molecule": "NH₃", "SMILES_without_its_movable_protons,_and_with_its_donors_numbered": "[NH3:1]"}, "about": "An equilibrium in water at 25 °C and infinite dilution, of the sort that decides what wet etches, cleans and polishes dissolve and keep in solution. A complex here has one central atom, and is given in its lowest form found, with whatever number of bound waters that has. Ions and ligands are crossed to fill series, so many of these species would really precipitate, polymerise or react further, or form too slowly to be seen, and none of that is considered.", "series": ["Binding of NH₃, to give M(III) with 6 × ammonia, at a net charge of +3", "Binding of L, with a charge of 0, to give Co(III) with 6 × L, at a net charge of +3", "Binding of NH₃, to give Co(III) with n × ammonia, at a net charge of +3"], "method": {"solvent": "There are two models of the water, both inside a continuum. The fuller one gives each solute 12 explicit outer waters, beyond any that are bound to its centre. The other has no outer waters. The continuum has no hydrogen bonds, and hydrates small or highly charged ions too weakly, so without outer waters a reaction that neutralises charge is often too favourable by many powers of ten.", "structures": "The learned potential OrbMol-v2, with a cheap continuum and corrections from DFT, searched the number of bound waters, the donors, the protons' places, the shape and the conformation. The lowest forms were then relaxed in B3LYP-D4 by PySCF, in C-PCM water with SMD's radii, with def2-SVP on H to F, def2-TZVP on heavier atoms (less the main groups' f functions), and diffuse functions on N, chalcogens and halogens. They were ranked by their free energy in ωB97M-V, the main method, less 8 kJ/mol for each bound water, which is our estimate of its gain from outer waters. The lowest was given outer waters, as were any close second and any likely form with one or two more bound waters, which may last only among outer ones. The lowest of those was then taken, by that method and the potential's vibrations, or by DFT's own where those were in doubt. It's used in every method. The model with no outer waters uses the form from which that cluster was begun, which needn't be its own lowest. Except under its clusters, a species is described below as it is with no outer waters.", "outer_waters": "The learned potential searched about 250 arrangements of the outer waters on that form, and B3LYP-D4 relaxed the whole of the likeliest cluster in which the solute keeps its protons and ligands. Its vibrations are from one-sided differences of DFT's forces, less the potential's estimate of their anharmonic error. A solute X has the chemical potential of X(H₂O)₁₂, less that of (H₂O)₁₂ at a twelfth of the liquid's concentration. One minimum so stands for the liquid's many arrangements. Bound waters may come off as it relaxes, which leaves more than 12 outer ones, and those further ones are subtracted at water's own chemical potential. The solute's conformation isn't searched again among the waters, so it may keep an inner hydrogen bond that they would really open. A free ligand, or an ion with only water's ligands, usually has the mean of two or three independent searches. Any CCSD(T) value with outer waters is ωB97M-V's, plus what CCSD(T) changes in the reaction without them, in which each proton is for this counted as H₃O⁺ less H₂O. There is none if a species has another form among the waters.", "free_energies": "All methods share the terms for nuclear motion: a rigid rotor with B3LYP-D4's unscaled harmonic vibrations, from differences of its forces, with Grimme's free-rotor entropy for modes under about 100 cm⁻¹. Small imaginary wavenumbers, which waters' nearly free turns often give, count as real. The terms include the spin's multiplicity and the symmetry number, which for a complex and its clusters is that of its donors on the nearest ideal polyhedron, halved if it's chiral and its ligand isn't. A linear complex has the whole molecule's, if that is larger. Other forms, conformers and orbital degeneracy aren't counted. Solutes are at 1 mol/L, and water is the pure liquid.", "stand_ins": "So it searched again, with a closed-shell element standing in for the centre, for the forms of [Co(NH₃)₅(H₂O)]³⁺, and for the forms of [Co(NH₃)₆]³⁺. DFT relaxed both results with the real element, and the second was taken if it was clearly lower or a new form.", "energies": "Final energies are single points by PySCF, in the def2-TZVPD basis with density fitting, in SMD's continuum of water at 25 °C, with SMD18's radii for Br and I and at least 2 Å for each metal. Elements past Kr have def2's scalar-relativistic core potentials, and there is no other relativity, no spin–orbit coupling and no counterpoise correction. The second continuum is C-PCM, with 1.2 times the van der Waals radii (1.32 Å for H, and at least 2.4 Å for metals) and no surface tensions. The values in a vacuum are on the same structures. There most ions with two or more negative charges don't bind their last electrons, which only the basis holds in. CCSD(T) is a composite estimate of its basis limit in a vacuum, with ωB97M-V's solvation energy added: Hartree–Fock in quadruple zeta, MP2's correlation extrapolated from triple and quadruple zeta (both by PySCF), and Psi4's DLPNO-CCSD(T) less its local MP2 in triple zeta, with its normal cut-offs, but for a tight one on pairs and looser ones on triples. The bases are jun-cc-pV(n+d)Z for H, B to F and Al to Cl, cc-pwCVnZ for the d block, and aug-cc-pwCVnZ less its highest diffuse shell for the heavier p block, with core potentials from Cu on. The d block's outer cores and the heavier p block's d shells are correlated, and other cores are frozen. On 14 small reactions of ours, the local approximation was 0.014 eV (0.6% of their mean size) from canonical CCSD(T) on average, and at most 0.04 eV (3%), and bound every complex a little too weakly.", "water": "With outer waters, a water molecule's chemical potential is the step from (H₂O)₁₂ to (H₂O)₁₃, by the means of about 16 searches of each. Without them, it's that of one molecule in the continuum, at 55.34 mol/L.", "properties": "Charges, spins and Wiberg's bond orders are of ωB97M-V's orbitals in SMD, in intrinsic atomic orbitals that are built on the free atoms' Hartree–Fock orbitals. The frontier levels are that calculation's too, where the lowest empty one is often a diffuse state, and the dipole is about the centre of mass.", "tests": "Of 464 species that were searched again with twice the starts, 13 came out over 14 kJ/mol lower with outer waters, which is 2.5 powers of ten in a constant, and 13 as much higher. The largest fall was 25 kJ/mol. Of 925 searches of outer waters on ions that had several, 1 ended over 25 kJ/mol above their middle one, or the lower of two. Such a stray is left out, but wouldn't be noticed in a complex with a ligand, which nearly always has only one. In 189 reactions with no outer waters, ωB97M-V/def2-QZVPPD was 2.9 kJ/mol from the main method on average (4.2% of their free energies' mean size). In 189 reactions with no outer waters, ωB97M-V by Psi4 was 0.9 kJ/mol from the main method on average (1.3% of their free energies' mean size).", "runs": "The runs below include those on rival forms, whose warnings needn't apply to the forms that are used."}, "results": [{"model": "with 12 outer waters", "equation": "[Co(NH₃)₅(H₂O)]³⁺ + NH₃ ⇌ [Co(NH₃)₆]³⁺ + H₂O", "known_error": "Against 553 binding constants that were measured, or follow from measured constants, ωB97M-V's values with 12 outer waters were 2.5 powers of ten off on average (50% of their mean size), with a mean error of +1.8. The other methods' average misses were: PBE0-D3(BJ) 3.3, r²SCAN-D4 2.9, CCSD(T) 2.5 (on 131). Between like-charged cases that differ only in the ion or the ligand, the 2741 changes were off by 67% of their measured mean size, and 92% of the 1754 of a power of ten or more had the right sign. Within one oxidation state, the 2708 changes were off by 67% of their measured mean size, and 92% of the 1736 of a power of ten or more had the right sign. The check of ωB97M-V, whose marks were 2 powers of ten, 50% and 85%, was missed. For the 270 with a ligand that we class, like this one, as binding by one donor, the mean error was +0.3, with a standard deviation of 1.9. For the 2 with this ion, the mean error was +4.0. For the 23 with this ligand, the mean error was +1.3, with a standard deviation of 1.1. Too few have this case's charges to give an error for those.", "scatter": "Independent searches of one solute's outer waters scatter by about 6 kJ/mol, which here is a standard deviation of about 1.5 in the value.", "log₁₀ K of binding": {"ωB97M-V": 5.9, "PBE0-D3(BJ)": 6.6, "r²SCAN-D4": 5.8, "CCSD(T)": 6.4}, "agreement": "The 4 methods agree in sign, and span 0.8, or 14% of ωB97M-V's value. They share the structures and the model of the water, whose errors aren't in that spread."}, {"model": "with no outer waters", "equation": "[Co(NH₃)₅(H₂O)]³⁺ + NH₃ ⇌ [Co(NH₃)₆]³⁺ + H₂O", "known_error": "Against 553 binding constants that were measured, or follow from measured constants, ωB97M-V's values with no outer waters were 9.3 powers of ten off on average (185% of their mean size), with a mean error of +9.3. The other methods' average misses were: PBE0-D3(BJ) 10.0, r²SCAN-D4 10.1, LC-ωPBE-D3(BJ) 10.4, CCSD(T) 9.1 (on 188). Between like-charged cases that differ only in the ion or the ligand, the 2741 changes were off by 121% of their measured mean size, and 93% of the 1754 of a power of ten or more had the right sign. Within one oxidation state, the 2708 changes were off by 120% of their measured mean size, and 93% of the 1736 of a power of ten or more had the right sign. The check of ωB97M-V, whose marks were 2 powers of ten, 50% and 85%, was missed. For the 270 with a ligand that we class, like this one, as binding by one donor, the mean error was +6.9, with a standard deviation of 5.1. For the 2 with this ion, the mean error was +27.5. For the 23 with this ligand, the mean error was +3.0, with a standard deviation of 1.5. Too few have this case's charges to give an error for those.", "log₁₀ K of binding": {"ωB97M-V": 8.1, "PBE0-D3(BJ)": 9.0, "r²SCAN-D4": 8.4, "LC-ωPBE-D3(BJ)": 9.4, "CCSD(T)": 8.6}, "agreement": "The 5 methods agree in sign, and span 1.3, or 16% of ωB97M-V's value. They share the structures and the model of the water, whose errors aren't in that spread.", "in_another_continuum": {"ωB97M-V in C-PCM": 8.4}}], "free_energy's_parts_kJ_per_mol": {"ωB97M-V energy in a vacuum": -74.5, "ωB97M-V SMD solvation": 10.7, "B3LYP-D4 nuclear motion, with spin and symmetry": 17.8, "total with no outer waters": -46.0, "ωB97M-V change to the model with outer waters": 12.4, "total with 12 outer waters": -33.6}, "second_search": {"about": "The species were searched again, with twice the starts and other random numbers, and their outer waters once more. The record's other values are the first search's.", "equation": "[Co(NH₃)₅(H₂O)]³⁺ + NH₃ ⇌ [Co(NH₃)₆]³⁺ + H₂O", "ωB97M-V's log₁₀ K of binding": {"with 12 outer waters": 6.0, "with no outer waters": 7.6}, "ωB97M-V_free_energy_above_the_first_search's_form_with_no_outer_waters_kJ_per_mol": {"[Co(NH₃)₅(H₂O)]³⁺": 0.7, "NH₃": 0.0, "[Co(NH₃)₆]³⁺": 3.5}}, "species": [{"species": "[Co(NH₃)₅(H₂O)]³⁺", "spin": "singlet", "spins_tried": ["singlet", "quintet"], "coordination_number": 6, "shape": "octahedral", "opposite_each_other": ["H₂O and NH₃", "NH₃ and NH₃", "NH₃ and NH₃"], "bonds_to_the_centre": [{"donor": "NH₃", "B3LYP-D4_lengths_Å": [1.938, 1.967, 1.968, 1.969, 1.971], "ωB97M-V_bond_orders": [0.48, 0.41, 0.41, 0.4, 0.4]}, {"donor": "H₂O", "B3LYP-D4_lengths_Å": [1.992], "ωB97M-V_bond_orders": [0.26]}], "ωB97M-V_charges_e": {"Co": 1.34, "NH₃, on average": 0.3, "H₂O": 0.18}, "most_positive_proton": {"on": "O", "ωB97M-V_charge_e": 0.448, "B3LYP-D4_bond_length_Å": 0.973}, "ωB97M-V_levels_eV": {"highest filled": -12.414, "lowest empty": -0.218}, "ωB97M-V_dipole_D": 1.96, "ωB97M-V_SMD_solvation_energy_kJ_per_mol": -1872.8, "CCSD_T1_diagnostic": 0.0268, "B3LYP-D4_zero_point_energy_kJ_per_mol": 595.0, "symmetry_number": 4, "searched": {"relaxations by the learned potential": 1320, "constitutions ranked by DFT": 23, "forms that DFT began to relax": 28}, "its_clusters_with_outer_waters": [{"hydrogen_bonds_given_to_the_outer_waters": 13, "hydrogen_bonds_taken_from_them": 0, "ωB97M-V_charge_on_them_e": 0.47, "B3LYP-D4_bonds_to_the_centre_Å": {"NH₃": [1.943, 1.965, 1.973, 1.973, 1.974], "H₂O": [1.977]}, "ωB97M-V_chemical_potential_less_that_with_no_outer_waters_kJ_per_mol": -18.7}]}, {"species": "NH₃", "spin": "singlet", "most_positive_proton": {"on": "N", "ωB97M-V_charge_e": 0.304, "B3LYP-D4_bond_length_Å": 1.023}, "ωB97M-V_most_negative_donor's_charge_e": -0.91, "ωB97M-V_levels_eV": {"highest filled": -10.225, "lowest empty": 1.528}, "ωB97M-V_dipole_D": 2.06, "ωB97M-V_SMD_solvation_energy_kJ_per_mol": -13.8, "CCSD_T1_diagnostic": 0.0081, "B3LYP-D4_zero_point_energy_kJ_per_mol": 88.7, "symmetry_number": 3, "searched": {"relaxations by the learned potential": 88, "constitutions ranked by DFT": 1, "forms that DFT began to relax": 1}, "its_clusters_with_outer_waters": [{"hydrogen_bonds_given_to_the_outer_waters": 0, "hydrogen_bonds_taken_from_them": 1, "ωB97M-V_charge_on_them_e": -0.11, "ωB97M-V_chemical_potential_less_that_with_no_outer_waters_kJ_per_mol": 13.4}, {"hydrogen_bonds_given_to_the_outer_waters": 0, "hydrogen_bonds_taken_from_them": 1, "ωB97M-V_charge_on_them_e": -0.12, "ωB97M-V_chemical_potential_less_that_with_no_outer_waters_kJ_per_mol": 7.4}, {"hydrogen_bonds_given_to_the_outer_waters": 1, "hydrogen_bonds_taken_from_them": 1, "ωB97M-V_charge_on_them_e": -0.1, "ωB97M-V_chemical_potential_less_that_with_no_outer_waters_kJ_per_mol": 12.0}]}, {"species": "[Co(NH₃)₆]³⁺", "spin": "singlet", "spins_tried": ["singlet", "quintet"], "coordination_number": 6, "shape": "octahedral", "bonds_to_the_centre": [{"donor": "NH₃", "B3LYP-D4_lengths_Å": [1.976, 1.976, 1.976, 1.977, 1.977, 1.978], "ωB97M-V_bond_orders": [0.4, 0.4, 0.4, 0.4, 0.4, 0.4]}], "ωB97M-V_charges_e": {"Co": 1.31, "NH₃, on average": 0.28}, "most_positive_proton": {"on": "N", "ωB97M-V_charge_e": 0.35, "B3LYP-D4_bond_length_Å": 1.025}, "ωB97M-V_levels_eV": {"highest filled": -12.407, "lowest empty": 0.176}, "ωB97M-V_dipole_D": 0.03, "ωB97M-V_SMD_solvation_energy_kJ_per_mol": -1845.1, "CCSD_T1_diagnostic": 0.0269, "B3LYP-D4_zero_point_energy_kJ_per_mol": 630.7, "symmetry_number": 24, "searched": {"relaxations by the learned potential": 1584, "constitutions ranked by DFT": 7, "forms that DFT began to relax": 18}, "B3LYP-D4_harmonic_wavenumbers_cm⁻¹": "64i 45i 49 81 94 116 221 232 236 281 283 298 312 315 322 430 431 476 479 479 481 716 720 729 779 781 788 804 805 808 819 832 835 1314 1318 1332 1338 1339 1368 1582 1584 1585 1588 1590 1592 1597 1601 1602 1607 1617 1619 3436 3438 3438 3439 3440 3443 3538 3539 3539 3539 3540 3540 3543 3543 3544 3545 3546 3546", "B3LYP-D4_atoms_Å": "Co 0.000 0.000 0.000; N -0.434 1.714 0.882; H -1.213 1.612 1.540; H -0.714 2.444 0.220; H 0.345 2.099 1.425; N 1.939 0.254 0.285; H 2.316 -0.339 1.030; H 2.191 1.218 0.528; H 2.473 0.026 -0.560; N 0.192 0.951 -1.721; H 0.748 1.806 -1.616; H 0.660 0.394 -2.442; H -0.707 1.243 -2.119; N -0.142 -0.876 1.766; H -1.108 -0.953 2.100; H 0.367 -0.353 2.485; H 0.244 -1.826 1.777; N -1.919 -0.286 -0.373; H -2.072 -0.585 -1.342; H -2.339 -1.011 0.217; H -2.485 0.558 -0.241; N 0.360 -1.753 -0.842; H -0.285 -2.472 -0.499; H 1.305 -2.102 -0.654; H 0.254 -1.738 -1.862", "its_clusters_with_outer_waters": [{"hydrogen_bonds_given_to_the_outer_waters": 10, "hydrogen_bonds_taken_from_them": 0, "ωB97M-V_charge_on_them_e": 0.36, "B3LYP-D4_bonds_to_the_centre_Å": {"NH₃": [1.974, 1.975, 1.975, 1.977, 1.978, 1.981]}, "ωB97M-V_chemical_potential_less_that_with_no_outer_waters_kJ_per_mol": -4.4}], "the_first_cluster's_B3LYP-D4_atoms_Å": "Co 0.000 0.000 0.000; N -0.400 1.418 1.324; H -1.235 1.207 1.876; H -0.542 2.353 0.920; H 0.375 1.497 1.992; N 1.829 0.718 -0.198; H 2.484 0.303 0.464; H 1.876 1.737 -0.059; H 2.216 0.533 -1.125; N -0.559 1.129 -1.521; H -0.635 2.119 -1.283; H 0.115 1.064 -2.297; H -1.468 0.853 -1.901; N 0.580 -1.136 1.510; H -0.208 -1.426 2.102; H 1.223 -0.611 2.114; H 1.073 -1.981 1.213; N -1.851 -0.671 0.195; H -2.026 -1.525 -0.349; H -2.067 -0.898 1.175; H -2.541 0.023 -0.103; N 0.462 -1.440 -1.270; H -0.246 -2.184 -1.308; H 1.360 -1.870 -1.007; H 0.580 -1.091 -2.225; O 3.210 -2.224 -0.400; H 3.629 -3.098 -0.414; H 3.526 -1.790 0.432; O 1.765 3.493 -2.773; H 1.954 3.494 -1.808; H 1.753 2.548 -3.044; O 1.558 0.812 -3.591; H 2.312 0.225 -3.333; H 1.451 0.706 -4.547; O 2.259 0.958 5.707; H 1.402 0.697 6.080; H 2.896 0.349 6.114; O 4.067 -0.994 1.902; H 3.506 -0.310 2.341; H 4.937 -0.580 1.799; O -0.784 4.460 -2.496; H 0.112 4.079 -2.686; H -1.412 3.851 -2.913; O -0.675 4.232 0.217; H -1.043 5.003 0.674; H -0.825 4.386 -0.751; O 3.611 -0.755 -2.700; H 4.448 -0.276 -2.607; H 3.515 -1.275 -1.866; O 2.322 0.882 2.968; H 2.303 0.920 3.956; H 2.617 1.759 2.679; O -1.956 -1.460 3.089; H -2.425 -2.262 3.365; H -2.113 -0.821 3.802; O 1.979 3.639 0.020; H 1.068 3.973 0.210; H 2.591 4.253 0.452; O -1.910 -3.287 -1.283; H -2.366 -3.491 -2.114; H -1.982 -4.097 -0.754"}], "run_times": ["a search by a learned potential (OrbMol-v2, with a cheap continuum), with single points by B3LYP-D4 in C-PCM water in PySCF, 12 runs (25 to 28 atoms): 142 to 396 s each on 16 vCPUs (AMD EPYC, Intel Xeon).", "relaxation of the likeliest forms by B3LYP-D4 in C-PCM water, in PySCF, 18 runs (24 to 27 atoms): 224 to 2,362 s each on 8 vCPUs (AMD EPYC, Intel Xeon).", "a search by a learned potential (OrbMol-v2, with a cheap continuum), with single points and forces by B3LYP-D4 in C-PCM water in PySCF, 8 runs (25 to 28 atoms): 203 to 552 s each on 16 vCPUs (AMD EPYC, Intel Xeon).", "a search by a learned potential (OrbMol-v2, with a cheap continuum and a closed-shell stand-in for the centre), with single points and forces by B3LYP-D4 in C-PCM water in PySCF, 4 runs (24 to 25 atoms): 241 to 317 s each on 16 vCPUs (AMD EPYC, Intel Xeon).", "a search by a learned potential (OrbMol-v2, with a cheap continuum), with single points by B3LYP-D4 in C-PCM water in PySCF, 3 runs (3 to 4 atoms): 18 to 32 s each on 8 vCPUs (AMD EPYC, Intel Xeon).", "relaxation of the likeliest forms by B3LYP-D4 in C-PCM water, in PySCF, 3 runs (3 to 4 atoms): 17 to 25 s each on 4 vCPUs (AMD EPYC).", "vibrations by B3LYP-D4 in C-PCM water, in PySCF, 3 runs (3 to 4 atoms): 5 to 12 s each on 4 vCPUs (AMD EPYC).", "def2-TZVPD single points in PySCF, in four functionals in SMD water, and in ωB97M-V also in C-PCM and a vacuum, 25 runs (3 to 25 atoms): 11 to 961 s each on 4 vCPUs (AMD EPYC, Intel Xeon).", "vibrations by B3LYP-D4 in C-PCM water, in PySCF, 4 runs (24 to 25 atoms): 465 to 636 s each on 16 vCPUs (AMD EPYC).", "a search of outer waters by a learned potential (OrbMol-v2, with a cheap continuum), 8 runs (40 to 61 atoms): 514 to 1,829 s each on 32 vCPUs (AMD EPYC).", "relaxation with outer waters by B3LYP-D4 in C-PCM water, in PySCF, 8 runs (40 to 61 atoms): 252 to 1,856 s each on 16 vCPUs (AMD EPYC, Intel Xeon).", "vibrations with outer waters by B3LYP-D4 in C-PCM water, in PySCF, 16 runs (40 to 61 atoms): 763 to 2,805 s each on 32 vCPUs (AMD EPYC, Intel Xeon).", "def2-TZVPD single points in PySCF, in three functionals in SMD water, 4 runs (60 to 61 atoms): 1,374 to 1,866 s each on 16 vCPUs (AMD EPYC, Intel Xeon).", "def2-TZVPD single points in PySCF, in three functionals in SMD water, 4 runs (40 atoms): 647 to 699 s each on 8 vCPUs (AMD EPYC)."]}